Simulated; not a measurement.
{"formula": "Mg3CdTe4", "space_group": "P-43m", "property": "point defect", "of": {"defect": "Mg on Cd's site"}, "method": {"name": "r²SCAN+rVV10 supercell at one k-point, searched from several starting structures in PBEsol, corrected for its size, and set against HSE06's band edges, with the energies of the states that are stable or nearly so from a larger supercell of 96 atoms", "program": "VASP 6.6.1, with our DFT code for the band edges and the permittivity, and pydefect 0.10.1 for the correction", "known_error": "This sort of defect wasn't checked systematically, but donors' levels deeper than 0.1 eV were 0.4 eV from measured ones on average, and anion vacancies' 0.6 eV; formation energies were 0.5 eV off for Schottky and Frenkel pairs, nearly all in halides, and a like calculation of neutral oxygen vacancies was 0.8 eV off; those tests had no larger supercell."}, "notes": ["Charges from +2 to −2 were calculated, in a supercell of 48 atoms whose images lie 11.2 Å apart. There, at one mean-value k-point, away from Γ, VASP relaxed 14 defect structures with PBEsol, and then, with r²SCAN+rVV10, the best at each charge that the defect held. A relaxation stops, often at its first step in the second functional, once it is predicted to gain under 4 meV more in the first or 8 meV in the second, and that gain is counted. One that runs out of steps may have up to 50 meV left. The size correction (after Kumagai and Oba) uses a static permittivity of 7.9.", "The remaining notes are on the crystal's structure and ground state.", "The gap in r²SCAN+rVV10 is typically 20 to 30% too narrow, by our tests.", "With spin–orbit coupling a gap in r²SCAN+rVV10 is usually too narrow, so it needn't be nearer the real one than the gap without."], "values": {"host_band_gap_eV": 2.75, "stable_charges": [0], "transition_levels": [], "formation_energy_with_fermi_level_at_valence_band_top_eV": {"+2": 0.91, "0": -0.01}, "formation_energy_with_fermi_level_in_mid_gap_eV": -0.01, "growth_for_these_energies": {"favours_the_defect": "most", "chemical_potentials_from_elements_at_0_K_eV": {"Mg": -1.02, "Cd": 0.0}, "in_equilibrium_with": ["solid MgTe from the Materials Project"]}}, "structure": {"cell": {"a": 6.458}, "sites": [["Mg", "3c", 0, 0.5, 0.5], ["Cd", "1a", 0, 0, 0], ["Te", "4e", 0.253, 0.253, 0.253]], "relaxed_in": "r²SCAN+rVV10", "starting_structure": "an ordered model of a disordered alloy, made by putting other elements into a structure from the Materials Project or the Crystallography Open Database and relaxing it with the learned potential PET-OMat"}, "ground_state": {"method": "r²SCAN+rVV10", "program": "our DFT code", "energy_above_hull_meV_per_atom": 2, "magnetic_order": "none"}, "notes_on_the_results": {"notes": ["Aligned by the mean electrostatic potential, HSE06's valence-band top lies 0.26 eV below r²SCAN+rVV10's, and its conduction-band bottom 0.10 eV above r²SCAN+rVV10's, whose gap is 2.40 eV with the supercell's settings. These values leave out spin–orbit coupling, which narrows the ground state's gap by 0.26 eV. Unless it is said below, a deep level stays put while those edges move, so its depth changes by that edge's shift.", "With r²SCAN+rVV10, VASP also relaxed the states that are stable or nearly so in a larger supercell, of 96 atoms whose images lie 15.8 Å apart, and corrected them likewise. That changed their energies by 0.00 eV at 0. The results include those changes, while the structures and any other state's energy are the first cell's. Counting from the valence-band top, the first cell alone gave no level in the gap.", "The defect is neutral at every Fermi level, with no level in the gap. No positive state was found to be stable in the gap (though the crossing (+2/0) lies only 0.46 eV inside the valence band).", "At a charge of 0, it has 4 Te at 2.80 Å, where Cd had 4 Te at 2.83 Å.", "These energies put the crystal 2 meV per atom above its competing phases of other formulas, which is within the functional's error, so it is taken as level with them, which narrows the chemical potentials' range or fixes them.", "When neutral it costs about nothing, so it mixes freely with the host.", "An electron that might trap itself beside it wasn't sought. Places off the site weren't searched at a charge of 0, and so small an ion may lie lower at one. Only the nearest neighbours are listed, so longer bonds may be left out. HSE06 often makes so wide a gap too narrow, by a few tenths of an eV or, in the widest, by over 2 eV, so levels may lie further from one edge or both than is given, and one just inside the true gap may be missed. The edges' error also passes into the formation energies of charged states, and of those with a shallow or localised carrier."]}, "run_times": {"this_property": ["Our DFT code, r²SCAN single point, 2 runs (8 atoms): 12 s (32 k-points) and 12 s (128 k-points) on 4 vCPUs (Intel Xeon).", "Our DFT code, r²SCAN single point with band energies, 3 runs (8 atoms): from 7 s (5×5×5 k-mesh, bands at 4 k-points) to 13 s (32 k-points, bands at 19 k-points) on 4 vCPUs (Intel Xeon), summing to 28 s.", "Our DFT code, HSE06 single point (8 atoms, 32 k-points): 16 s on 16 vCPUs (AMD EPYC).", "Our DFT code, r²SCAN DFPT Γ-point phonons, permittivity and Born charges with their ground state (8 atoms, 54 k-points, further k-points of its own for the field's response): 99 s on 4 vCPUs (Intel Xeon 6975P-C).", "pydefect, finite-size charge corrections, 17 runs: 2 to 4 s each on 4 vCPUs (AMD EPYC), summing to 49 s.", "Its runs, timed or not, include those on the perfect crystal, and any on an element, but not those behind its hull of competing phases."]}}